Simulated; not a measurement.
{"formula": "MnNb2O6", "space_group": "C2/m", "property": "magnetocrystalline anisotropy and orbital moments", "method": {"name": "r²SCAN with spin–orbit coupling, in the projected form, by second variation", "program": "dft", "known_error": "On insulators with first-row d³ or high-spin d⁵ ions in our tests, it missed the measured anisotropy by up to 0.35 meV per magnetic atom. On eight of those in the DFT code, second variation missed by up to 0.13 meV, which was half of that crystal's measured value, and gave the wrong sign for one with a tiny anisotropy. r²SCAN has no unique form for spins that can tilt. On 60 random magnets with small cells, in the DFT code but with older PAW data and coarser k-meshes, the spin–orbit part in its multicollinear form, which we trust less, differed from the projected form's by a median of 21%, and had the other sign for 6. In the projected form, second variation came within 10% of self-consistent runs for 56 of the 58 of those that had both."}, "notes": ["Spin–orbit coupling is added to the collinear state by second variation. In r²SCAN the spin moments within atomic spheres are Mn ±4.16 μB. This calculation leaves out the U, so its moments and gap differ from the ground state's. Without spin–orbit coupling, and on a rough k-mesh, the gap is about 2.3 eV.", "The anisotropy is for 0 K, and includes the dipolar energy.", "The remaining notes are on the crystal's structure and ground state.", "In our tests on oxides of divalent Mn or Ni, the gap in r²SCAN with a U was mostly too narrow, by up to 1.8 eV.", "r²SCAN+U can choose the wrong magnetic order, or give one to a crystal that really has none."], "caution": "Some of these results are doubtful; see the notes after them.", "structure": {"cell": {"a": 9.902, "b": 3.768, "c": 6.8, "beta": 115.3}, "sites": [["Mn", "2a", 0, 0, 0], ["Nb", "4i", 0.1819, 0, 0.6422], ["O", "4i", 0.017, 0, 0.7036], ["O", "4i", 0.3027, 0, 0.4322], ["O", "4i", 0.3452, 0, 0.8992]], "relaxed_in": "r²SCAN+U (U = 1.7 eV on Mn)", "starting_structure": "a calculated one from the Open Quantum Materials Database"}, "values": {"anisotropy_constant_MJ_per_m3": 0.023, "anisotropy_energy_meV_per_magnetic_atom": 0.017, "easy_axis": "[0.52 0 1]", "hard_axis": "[1 0 −0.72]", "direction_is_clear_of_the_known_error": false}, "ground_state": {"method": "r²SCAN+U", "program": "dft", "energy_above_hull_meV_per_atom": 44, "magnetic_order": "antiferromagnetic"}, "notes_on_the_results": {"notes": ["In the calculated order, spins are parallel out to 3.77 Å, and opposed in all of the Mn–Mn pairs at 5.30 Å and in none at 6.75 Å. The real crystal's pattern can be another.", "The easiest direction comes out as [0.52 0 1]. Spins along b cost 0.0166 meV per magnetic atom more, and along [1 0 −0.72], the hardest, 0.0932. The barrier between the first two is K = 0.0231 MJ/m³. K is less than semilocal functionals usually miss by in an insulator, so which direction is easier isn't settled.", "In meV per magnetic atom, the energy along b less that along [0.52 0 1] is made of +0.072 from spin–orbit coupling in second variation and −0.055 from the dipolar fields between the atoms (without a sample's shape). Half the change in each element's spin–orbit energy is Mn +0.028, Nb +0.048, O −0.005. That splits what two elements cause together equally between them, and would add up to the first part if second order were exact.", "Orbital moments projected on orthogonalised (Löwdin) atomic orbitals are all under 0.002 μB.", "The dipolar part is summed over the spin density of the run without spin–orbit coupling. It leaves out each atom's field on itself, taking an atom to be all the points that lie nearest to it. With touching spheres as the atoms, it would be −0.052 meV per magnetic atom, in place of −0.055.", "In its projected form, r²SCAN sees the spin density only along the direction that is being tested, so a tilt of the spins away from that direction has no exchange field.", "The finest k-mesh has 384 points, with a smearing of 0.05 eV. The directions are compared by their free energies at that smearing. The PAW data and the cutoff, of 594 eV, are the defaults of the DFT code.", "The remaining notes are on the crystal's structure and ground state.", "The crystal lies 44 meV per atom above another structure of this formula, a measured one (COD 8103682) in space group Pbcn."]}, "run_times": {"this_property": ["r²SCAN single point (18 atoms, 48 k-points, spin-polarised): 36 s on 4 vCPUs (Intel Xeon).", "NumPy and SciPy, dipolar sum over the spin density: 22 s on 4 vCPUs (Intel Xeon).", "r²SCAN single point with force-theorem magnetic anisotropy, continued from the converged state, 2 runs (18 atoms, 48 k-points, spin-polarised): 94 s and 6.7 min (384-point k-mesh for the non-self-consistent bands) on 4 vCPUs (Intel Xeon).", "Together these used 37 vCPU-minutes."]}}